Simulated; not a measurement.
{"formula": "Ca4IrGa12", "space_group": "Im-3m", "property": "Bader charges", "method": {"name": "r²SCAN, with Bader's analysis of the density", "program": "our DFT code", "known_error": "In our tests on over 100 crystals, our DFT code's and VASP's mean charges of an element differed by 0.01 e in the median, and by about 0.3 e at most, in perchlorates, where our DFT code's match a calculation with all the electrons."}, "notes": ["Sites are numbered by element in the order of the structure's list, and are given only where an element's atoms differ by 0.05 e or more.", "A Bader charge is not an oxidation state: in a salt it's usually smaller, and in an alloy it also counts how the atoms share the space.", "Our own script averages the atoms' charges, and gives any maximum of the density on a bond between two like atoms of a non-metal or metalloid to those atoms.", "Electrons between the atoms, as in an electride, count as an atom's unless the density has a maximum there.", "The values leave out spin–orbit coupling."], "structure": {"cell": {"a": 8.665}, "sites": [["Ca", "8c", 0.25, 0.25, 0.25], ["Ir", "2a", 0, 0, 0], ["Ga", "12d", 0.25, 0, 0.5], ["Ga", "12e", 0.2905, 0, 0]], "relaxed_in": "r²SCAN", "starting_structure": "a calculated one from the Alexandria database"}, "values": {"mean_charges_e": {"Ca": 1.3, "Ir": -1.36, "Ga": -0.32}, "charges_of_unlike_sites_e": {"Ga1": -0.44, "Ga2": -0.2}, "mean_basin_volumes_Å3": {"Ca": 13.2, "Ir": 25.3, "Ga": 20.6}}, "ground_state": {"method": "r²SCAN", "program": "our DFT code", "energy_above_hull_meV_per_atom": 113, "magnetic_order": "none"}, "run_times": {"this_property": ["Our DFT code, r²SCAN single point with Bader charges (17 atoms, 7×7×7 k-mesh): 17 s on 4 vCPUs (AMD EPYC)."]}}